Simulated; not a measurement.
{"formula": "Bi3CoO7", "space_group": "Ama2", "property": "spin–orbit splittings at the band edges", "method": {"name": "r²SCAN with spin–orbit coupling", "program": "dft", "known_error": "In our tests on 11 semiconductors with no atom heavier than tellurium, r²SCAN's split-off energies were typically 5% under the measured ones (in Carrier and Wei, arXiv:cond-mat/0403409), while its gaps are usually too narrow, and its spin splittings have had only one test against measurement (Sakano et al., arXiv:1205.3005)."}, "notes": ["The bands, and so the gap, were made self-consistent with spin–orbit coupling, with no atom moved.", "Coordinates of k are in the reciprocal axes of the conventional cell.", "The remaining notes are on the crystal's structure and ground state.", "In a compound of low-spin Fe, Co or Ni without moments, the gap in r²SCAN+U can be too wide as well as too narrow."], "caution": "Some of these results are doubtful; see the notes after them.", "structure": {"cell": {"a": 7.413, "b": 10.132, "c": 7.723}, "sites": [["Bi", "4a", 0, 0, 0], ["Bi", "4b", 0.25, 0.2004, 0.3363], ["Bi", "4b", 0.25, 0.2466, 0.7947], ["Co", "4a", 0, 0, 0.5805], ["O", "4b", 0.25, 0.067, 0.5838], ["O", "4b", 0.25, 0.1338, 0.0168], ["O", "4b", 0.25, 0.3429, 0.555], ["O", "8c", 0.028, 0.3734, 0.2616], ["O", "8c", 0.0433, 0.3724, 0.8919]], "relaxed_in": "r²SCAN+U (U = 2.3 eV on Co)", "starting_structure": "a calculated one from the Alexandria database"}, "values": {"r²SCAN_gap_without_the_coupling_eV": 0.4, "r²SCAN_gap_with_the_coupling_eV": 0.39, "valence_top_at": "near k = (0.38, 1, 0)", "conduction_bottom_at": "zone-boundary point k = (0.5, 0.5, 0.5)", "valence_spin_splitting_meV": 26, "conduction_spin_splitting_meV": 0, "conduction_spin_splitting_coefficient_α_eV_Å": 0.1}, "ground_state": {"method": "r²SCAN+U", "program": "dft", "energy_above_hull_meV_per_atom": 86, "magnetic_order": "none"}, "notes_on_the_results": {"notes": ["r²SCAN's gap with the coupling, 0.39 eV, is well under HSE06's with spin–orbit coupling, 1.37, which can make the spin splittings many times too large.", "Without the coupling, neither edge is a threefold level that lies clear of the other bands, so no split-off energy is given.", "Spins at the valence edge: the band's two branches lie 26 meV apart. The edge lies 0.106 Å⁻¹ from the zone-boundary point k = (0.5, 1, 0), where time reversal makes them meet, and 50 meV higher than the band there. That is more than the splitting, so the edge has been moved by something else, and no linear coefficient describes it.", "Spins at the conduction edge: the band's two branches lie within 1 meV of each other. Near the zone-boundary point k = (0.5, 0.5, 0.5) they part by 2αk, with a linear coefficient α of 0.10 eV Å along [1 0 0], 0.08 roughly along [0 0 1], and next to nothing at right angles to both. The spins mix Rashba's pattern with Dresselhaus's. Their component along any one axis makes up at most 62% of their squared length, with each direction of k weighted by its splitting squared. Rashba's pattern makes up 55% of the spins' squared length, with the same weights.", "The remaining notes are on the crystal's structure and ground state.", "The crystal's relaxation moved far from the starting structure.", "The crystal's relaxation began in space group C222_1 with 22 atoms in the primitive cell, and didn't keep that symmetry."]}, "run_times": {"this_property": ["r²SCAN single point (22 atoms, 36 k-points): 32 s on 4 vCPUs (AMD EPYC).", "r²SCAN single point (22 atoms, 144 k-points): 28 s on 16 vCPUs (AMD EPYC).", "r²SCAN single point with band energies, 3 runs (22 atoms, 90 k-points): from 22 s (bands at 15 k-points) to 56 s (bands at 247 k-points) on 16 vCPUs (AMD EPYC), summing to 1.9 min.", "r²SCAN+SOC single point with band energies (22 atoms, 60 k-points, with a search for the band edges over many further k-points): 1.9 min on 16 vCPUs (AMD EPYC).", "Together these used 69 vCPU-minutes."]}}